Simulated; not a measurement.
{"formula": "Ca2Ni3Sn5", "space_group": "Ibam", "property": "orbital make-up of the electronic states", "method": {"name": "r²SCAN, with Löwdin's projections of the states", "program": "our DFT code", "known_error": "In our tests on 61 crystals, our DFT code and VASP agreed within 0.05 eV on a centre and 1 point on a share nine times in ten, but another choice of orbitals often changes a share by 10 to 60% of itself, and typically moves a centre by 0.1 eV, or by 0.3 for an early metal's d and 0.7 for a metal's p."}, "notes": ["Our DFT code projects the states on free atoms' orbitals, made orthogonal by Löwdin's method, and our own script averages over energy, so counts and shares are approximate.", "A shell's centre is the mean energy of the middle 80% of its filled states, over all its element's atoms, and its marks are the means around their 10% and 90% points. Its count includes its share of the bonds, so a formally empty shell has one too.", "Energies are from the Fermi level, and states are counted down to −12 eV, or −17 for Sn 5s and Sn 5p. A shell may have gaps between its marks, so its centre is a mean and needn't be a level. Weight in a distant band can pull a mark far out, and the centre too.", "Densities of states are of both spins, and are converged to about 5%, except beside narrow peaks and in dips. Those at the Fermi level are averaged over about 0.1 eV, so beside a steep edge they take in its tail.", "The rest of the states lies in shells that aren't named, such as most elements' outer s, or in no orbital, as between the atoms. Most metals' empty p shells aren't projected on, so their neighbours' counts and shares take in part of that weight.", "The empty d shell of Ca is projected on for the shares, and not for the counts.", "The d shell of Ca is wide enough to take in part of the neighbours' states, so its weight at the Fermi level can be too high.", "These states are calculated without spin–orbit coupling, which would split Sn 5p."], "structure": {"cell": {"a": 10.65, "b": 12.4, "c": 6.36}, "sites": [["Ca", "8j", 0.2352, 0.3519, 0], ["Ni", "4a", 0, 0, 0.25], ["Ni", "8j", 0.1082, 0.6353, 0], ["Sn", "4b", 0.5, 0, 0.25], ["Sn", "8g", 0, 0.2323, 0.25], ["Sn", "8j", 0.1652, 0.0859, 0]], "relaxed_in": "r²SCAN", "starting_structure": "a calculated one from the Alexandria database"}, "values": {"filled_shells": {"Ni 3d": {"electrons_per_atom": 9.0, "centre_eV": -1.91, "lower_mark_eV": -3.0, "upper_mark_eV": -1.0}, "Sn 5s": {"electrons_per_atom": 1.5, "centre_eV": -7.61, "lower_mark_eV": -10.2, "upper_mark_eV": -3.0}, "Sn 5p": {"electrons_per_atom": 3.1, "centre_eV": -3.13, "lower_mark_eV": -7.0, "upper_mark_eV": -0.8}}, "states_at_the_fermi_level_per_eV_per_atom": 0.38, "mean_states_per_eV_per_atom_in_ranges_from_the_fermi_level": {"−1.5 to 0 eV": 0.71, "−0.3 to 0 eV": 0.37, "0 to 0.3 eV": 0.38, "0 to 1.5 eV": 0.34}, "shares_at_the_fermi_level_percent": {"Sn 5p": 40, "Ni 3d": 29, "Ca 3d": 15, "Sn 5s": 7, "the rest": 9}, "states_at_the_fermi_level_per_eV_per_atom_of_its_element": {"Ca 3d": 0.29, "Ni 3d": 0.37, "Sn 5s": 0.056, "Sn 5p": 0.3}}, "ground_state": {"method": "r²SCAN", "program": "our DFT code", "energy_above_hull_meV_per_atom": 31, "magnetic_order": "none"}, "notes_on_the_results": {"notes": ["Within 1.5 eV of the Fermi level the density of states, per eV and atom and averaged over about 0.1 eV, is highest (1.42) at the lower end of that range. Within 1.5 eV of the Fermi level it is lowest (0.26) at +0.35 eV."]}, "run_times": {"this_property": ["Our DFT code, r²SCAN single point with density of states, 2 runs (20 atoms, 7×7×7 k-mesh, 12×12×12 k-mesh for the density of states): 3.0 to 4.4 min each on 16 vCPUs (Intel Xeon).", "Of these, the runs added for the analysis of the shells (methods run: r²SCAN) used 48 vCPU-minutes.", "Of these, the runs added for the analysis of the Fermi level (methods run: r²SCAN) used 70 vCPU-minutes.", "A calculation may also rest on runs that weren't added for it."]}}